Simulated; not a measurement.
{"formula": "C7H14BiNO2S2", "space_group": "P2_1", "property": "electric field gradients and quadrupole couplings", "method": {"name": "r²SCAN+rVV10", "program": "dft", "known_error": "In our tests on 74 crystals, 83 quadrupole couplings of various elements lay typically 10% from the measured ones, and within 25% four times in five, though small ones can be far off."}, "notes": ["The gradients are for atoms at rest. Vzz is the tensor's principal value of largest size. A coupling is the size of eQVzz/h, for the isotope's tabulated quadrupole moment Q (Stone, IAEA, INDC(NDS)-0833, 2021, and for Bi arXiv:2503.19488). A site's number counts its element's sites in the structure's order. The gradients are calculated with harder PAW data than usual, which can change the gradients at elements other than Bi by about a tenth.", "Spin–orbit coupling is left out, which can move the gradients at and beside Bi. In our tests it moved some heavy elements' by next to nothing, and Bi's in Bi₂Se₃ by over half.", "Our tests had no ²H, and no ¹⁴N in a molecule. Where water or a CH₃, NH₃ or NH₄ group turns, a measured coupling is an average, and can be far smaller.", "The remaining notes are on the crystal's structure and ground state.", "Without spin–orbit coupling, the gap in r²SCAN+rVV10 of a compound of Pb, Bi or Po can be far wider than the real one, as it is in PbTe and Bi₂Te₃.", "With spin–orbit coupling a gap in r²SCAN+rVV10 is usually too narrow, so it needn't be nearer the real one than the gap without."], "caution": "Some of these results are doubtful; see the notes after them.", "structure": {"cell": {"a": 8.736, "b": 7.264, "c": 9.14, "beta": 110.17}, "sites": [["N", "2a", 0.1031, 0.0028, 0.255], ["H", "2a", 0.0063, 1.0381, 0.0097], ["H", "2a", 0.0125, 0.9205, 0.6458], ["H", "2a", 0.0383, 0.5892, 0.6154], ["H", "2a", 0.0289, 0.789, 0.37], ["H", "2a", 0.0906, 0.3127, 0.8307], ["H", "2a", 0.1077, 0.3892, 0.2356], ["H", "2a", 0.1104, 0.7171, 0.2252], ["H", "2a", 0.1168, 0.6521, 0.8142], ["H", "2a", 0.1819, 0.1725, 0.1065], ["H", "2a", 0.202, 0.931, 0.0837], ["H", "2a", 0.3815, 0.8055, 0.9694], ["H", "2a", 0.3668, 0.0868, 0.8012], ["H", "2a", 0.4175, 0.2659, 0.0272], ["H", "2a", 0.4596, 0.4651, 0.9379], ["Bi", "2a", 0.3987, 0.0384, 0.4374], ["C", "2a", 0.0044, 0.6412, 0.7122], ["C", "2a", 0.0338, 0.8182, 0.2546], ["C", "2a", 0.0748, 0.3283, 0.3298], ["C", "2a", 0.1243, 0.0384, 0.1042], ["C", "2a", 0.3935, 0.5649, 0.2047], ["C", "2a", 0.4543, 0.9753, 0.8107], ["C", "2a", 0.491, 0.8719, 0.9631], ["O", "2a", 0.2636, 0.5595, 0.0946], ["O", "2a", 0.4111, 0.6494, 0.3344], ["S", "2a", 0.2548, 0.3185, 0.507], ["S", "2a", 0.3558, 0.8205, 0.646]], "relaxed_in": "r²SCAN+rVV10", "starting_structure": "a measured one from the Crystallography Open Database"}, "values": {"sites": {"N": {"Vzz_1e21_V_per_m2": -7.68, "asymmetry": 0.08, "isotope": "14N", "quadrupole_coupling_size_MHz": 3.8, "highest_NQR_line_MHz": 2.92}, "H1": {"Vzz_1e21_V_per_m2": 2.5, "asymmetry": 0.07, "isotope": "2H", "quadrupole_coupling_size_MHz": 0.173, "highest_NQR_line_MHz": 0.132}, "H2": {"Vzz_1e21_V_per_m2": 2.63, "asymmetry": 0.03, "isotope": "2H", "quadrupole_coupling_size_MHz": 0.181, "highest_NQR_line_MHz": 0.137}, "H3": {"Vzz_1e21_V_per_m2": 2.6, "asymmetry": 0.07, "isotope": "2H", "quadrupole_coupling_size_MHz": 0.18, "highest_NQR_line_MHz": 0.138}, "H4": {"Vzz_1e21_V_per_m2": 2.66, "asymmetry": 0.08, "isotope": "2H", "quadrupole_coupling_size_MHz": 0.184, "highest_NQR_line_MHz": 0.142}, "H5": {"Vzz_1e21_V_per_m2": 2.56, "asymmetry": 0.07, "isotope": "2H", "quadrupole_coupling_size_MHz": 0.177, "highest_NQR_line_MHz": 0.136}, "H6": {"Vzz_1e21_V_per_m2": 2.61, "asymmetry": 0.01, "isotope": "2H", "quadrupole_coupling_size_MHz": 0.18, "highest_NQR_line_MHz": 0.136}, "H7": {"Vzz_1e21_V_per_m2": 2.56, "asymmetry": 0.09, "isotope": "2H", "quadrupole_coupling_size_MHz": 0.177, "highest_NQR_line_MHz": 0.136}, "H8": {"Vzz_1e21_V_per_m2": 2.47, "asymmetry": 0.05, "isotope": "2H", "quadrupole_coupling_size_MHz": 0.171, "highest_NQR_line_MHz": 0.13}, "H9": {"Vzz_1e21_V_per_m2": 2.6, "asymmetry": 0.08, "isotope": "2H", "quadrupole_coupling_size_MHz": 0.18, "highest_NQR_line_MHz": 0.138}, "H10": {"Vzz_1e21_V_per_m2": 2.62, "asymmetry": 0.07, "isotope": "2H", "quadrupole_coupling_size_MHz": 0.181, "highest_NQR_line_MHz": 0.139}, "H11": {"Vzz_1e21_V_per_m2": 2.68, "asymmetry": 0.03, "isotope": "2H", "quadrupole_coupling_size_MHz": 0.185, "highest_NQR_line_MHz": 0.14}, "H12": {"Vzz_1e21_V_per_m2": 2.56, "asymmetry": 0.0, "isotope": "2H", "quadrupole_coupling_size_MHz": 0.177, "highest_NQR_line_MHz": 0.133}, "H13": {"Vzz_1e21_V_per_m2": 2.75, "asymmetry": 0.04, "isotope": "2H", "quadrupole_coupling_size_MHz": 0.19, "highest_NQR_line_MHz": 0.144}, "H14": {"Vzz_1e21_V_per_m2": 2.68, "asymmetry": 0.04, "isotope": "2H", "quadrupole_coupling_size_MHz": 0.185, "highest_NQR_line_MHz": 0.141}, "Bi": {"Vzz_1e21_V_per_m2": 58.1, "asymmetry": 0.65, "Vzz_axis": "at 19° to its shortest bond (to O)", "isotope": "209Bi", "quadrupole_coupling_size_MHz": 593, "highest_NQR_line_MHz": 95.3}, "C1": {"Vzz_1e21_V_per_m2": 2.71, "asymmetry": 0.39}, "C2": {"Vzz_1e21_V_per_m2": 3.2, "asymmetry": 0.26}, "C3": {"Vzz_1e21_V_per_m2": 2.73, "asymmetry": 0.29}, "C4": {"Vzz_1e21_V_per_m2": 2.9, "asymmetry": 0.19}, "C5": {"Vzz_1e21_V_per_m2": 4.69, "asymmetry": 0.41}, "C6": {"Vzz_1e21_V_per_m2": 2.59, "asymmetry": 0.34}, "C7": {"Vzz_1e21_V_per_m2": 1.0, "asymmetry": 0.27}, "O1": {"Vzz_1e21_V_per_m2": -14.7, "asymmetry": 0.11, "isotope": "17O", "quadrupole_coupling_size_MHz": 9.08, "highest_NQR_line_MHz": 2.72}, "O2": {"Vzz_1e21_V_per_m2": 10.5, "asymmetry": 0.92, "isotope": "17O", "quadrupole_coupling_size_MHz": 6.53, "highest_NQR_line_MHz": 1.75}, "S1": {"Vzz_1e21_V_per_m2": -17.1, "asymmetry": 0.97, "isotope": "33S", "quadrupole_coupling_size_MHz": 28.7, "highest_NQR_line_MHz": 16.4}, "S2": {"Vzz_1e21_V_per_m2": 16.9, "asymmetry": 0.96, "isotope": "33S", "quadrupole_coupling_size_MHz": 28.4, "highest_NQR_line_MHz": 16.2}}}, "ground_state": {"method": "r²SCAN+rVV10", "program": "dft", "energy_above_hull_meV_per_atom": 139, "magnetic_order": "none"}, "notes_on_the_results": {"notes": ["By Löwdin's projections, Bi's p orbital along the axis of Vzz holds 0.54 electrons, and the two across it 0.76 each on average. These counts move charge from anions to cations, so they compare only between sites with like neighbours, and to about 0.03 electron. In our tests such counts followed large changes of a gradient, but not always those of about 10%.", "Where the asymmetry is near 1, Vzz's sign and axis say little.", "The remaining notes are on the crystal's structure and ground state.", "Its volume ends 6% smaller than in the measured structure from which it began. The calculation leaves out thermal and zero-point expansion."]}, "run_times": {"this_property": ["r²SCAN+rVV10 single point with electric field gradients (54 atoms, 72 k-points, 800 eV cutoff): 61 s on 16 vCPUs (AMD EPYC).", "r²SCAN+rVV10 single point (54 atoms, 72 k-points): 31 s on 16 vCPUs (AMD EPYC).", "Together these used 25 vCPU-minutes."]}}